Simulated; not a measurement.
{"film": "amorphous In–Ga–Zn oxide (In:Ga:Zn = 2:1:1)", "defect": "an oxygen vacancy", "method": "Plane-wave PAW DFT in VASP 6.6.1, with the potentials In_d, Ga_d_GW, Zn, O and H, at 450 eV, in a periodic amorphous cell of about 72 metal atoms, made self-consistent at the one k-point (¼, ¼, ¼). Each run begins with a rough one in PBEsol, which in a charged cell gives a BRMIX warning, as it starts from neutral atoms. Every run is a single point at a structure that r²SCAN relaxed in our DFT code, in a cell that a learned potential had quenched. A defect's structure is a minimum from a search about one site. It needn't be the lowest there, nor its charge the stable one. The cell has one defect for about 100 O, and a uniform background cancels any charge. Its O are matched to the perfect film's by the least movement, which also names any vacant site, and a distance from the defect is from the nearest of that site and its H. r²SCAN and LAK are meta-GGAs, and HSE06 is a screened hybrid. A shift is a core electron's binding energy, as XPS sees it, less its element's mean in the perfect cell. An initial-state shift has no hole, and is that of the depth of r²SCAN's 1s level, for the metals too. A shift with the hole comes from the cost in total energy of taking an electron from one atom's O 1s, In 3d, Ga 2p or Zn 2p shell and out of the cell, while the valence electrons relax, without spin, and the atoms and the other core electrons are held. That cost less the 1s level's depth is set against its mean over eight O, or two atoms of that metal, drawn at random from the perfect cell, and the difference is added to the initial-state shift. A defect's cell is aligned with the perfect one on the levels of the half of the atoms that lie furthest from the defect. The atoms described are any hydroxyl's O, the nearest metal to any H on metal and, where electrons are trapped, the nearby metal or pair of metals whose spheres gain most s electrons in r²SCAN. Beside an H, those must also match the metals that hold the electrons in our DFT code. If that leaves no O or no metal, the most changed one is added, which is that within 4 Å whose 1s level the defect moves most, up or down. In, Ga and Zn count as bonded to O within 2.65, 2.35 and 2.5 Å, and to H within 2.45, 2.2 and 2.25, and H to O within 1.3.", "film's_making": "The film is modelled by 8 cubic, periodic and stoichiometric cells of 171 atoms, with no surface and no hydrogen of their own. A learned potential cooled each from a melt, at 10 K/ps from 1,900 to 700 K, at no pressure. r²SCAN relaxed the cells to zero pressure, though a cube keeps a shear stress of about 1 GPa, and aged them: it put a vacancy (neutral, and +2) or a proton at each O, or a hydride beside each metal atom, relaxed, undid that and relaxed again, and kept any form that was over 0.04 eV lower with no O–O or metal–metal bond. A wider search can still find lower ones. A sputtered or ALD film isn't made so, and its structure may differ.", "known_errors": "An initial-state shift can have the wrong sign beside a defect: in our first 450 or so defects, r²SCAN's hole added 0.4 to 1.0 eV at a hydroxyl, and took 0.3 to 1.0 eV from a metal with trapped electrons, 0.2 ± 0.1 from a hydride's metal and 0.1 ± 0.2 from an O beside a vacancy. Beside a charged defect that was alone, with no free carriers, the shifts would be roughly 0.2 eV higher for each positive charge and lower for each negative one, which can be 100% of them, and that isn't added. The few drawn atoms leave the zero of the shifts with a hole unsure by about 0.04 eV, or 8% of a shift of 0.5 eV. In five defects' cells, a cutoff of 600 eV or four k-points moved r²SCAN's shifts by at most 0.01 eV, or 2% of their mean size. Between gases, such shifts were within about 5% of those of PySCF with all electrons, though each metal had only two or three gases. No larger cell was tried, and no second code has repeated a film.", "lab_check": "Against hydroxyls' measured O 1s shifts in eight crystalline hydroxides and oxyhydroxides, r²SCAN's were 14% (0.16 eV) off on average, mostly too small, which passes our bar of 25%. LAK's and HSE06's were 12% off. In amorphous InGaZnO₄, ZnGa₂O₄ and ZnAl₂O₄, seven separations of O 1s from a metal's line, less the same in that metal's own oxide, were 92% (0.23 eV) off in r²SCAN, which misses that bar, though the sources themselves scatter by 0.1 to 0.3 eV. The shifts of metal–metal bonds in GaSe and InSe had the right sign and were 33% too small, but are too few for a test. No shift at a vacancy or a hydride was checked.", "series": "XPS shifts: oxygen vacancies in amorphous In–Ga–Zn oxide (In:Ga:Zn = 2:1:1)", "cell": {"name": "cell 5, site 92", "atoms_with_no_defect": "In36 Ga18 Zn18 O99", "side_Å": 13.19, "film's_density_g/cm³": 6.1}, "charge": "0", "metals_about_the_vacant_site_in_the_perfect_film": "In3Ga", "atoms_within_4_Å_of_the_defect_or_described_below,_by_their_numbers_in_this_cell,_xyz_in_Å": "the vacant site: 0.00 0.00 0.00; In 8: -0.25 -1.28 -1.22; Ga 41: -1.80 0.62 -0.15; In 31: 1.70 1.43 -1.40; O 118: -1.53 2.20 0.69; O 81: 1.16 -0.09 -2.62; O 123: 1.79 -2.34 0.27; O 109: 1.75 -0.10 2.43; O 120: -1.48 -2.63 -0.15; O 89: 1.40 2.74 0.06; O 72: -2.94 -0.27 1.01; In 12: 1.28 -2.14 2.29; O 168: 3.30 0.30 -0.73; O 99: -0.59 -1.20 3.15; O 82: -2.84 0.89 -1.76; In 30: 0.15 3.19 1.61; Ga 43: 3.33 -1.45 -0.29; O 110: -1.38 -1.25 -3.17; O 143: 0.89 -2.79 -2.32; In 9: 0.29 0.65 3.80", "atoms": [{"line": "O 1s of atom 120", "is": "the most changed O within 4 Å", "neighbours_(and_how_many_O_each_metal_has)": "In at 2.01 Å (5 O), In at 2.12 Å (4 O), In at 2.15 Å (6 O)", "from_the_defect_Å": 3.02, "in_the_perfect_film": "In at 2.10 Å (5 O), In at 2.12 Å (5 O), In at 2.25 Å (6 O), In at 2.41 Å (6 O)", "moved_from_there_Å": 0.26, "initial-state_shift_in_r²SCAN_eV": -0.37, "of_which_the_change_from_the_perfect_film_eV": -0.73, "shift_with_the_hole_eV": {"r²SCAN": -0.6, "LAK": -0.61, "HSE06": -0.65}}, {"line": "In 3d of atom 8", "is": "a metal with a share of the trapped electrons", "neighbours": "O at 2.12, 2.19, 2.26 and 2.32 Å; nearest metal Ga at 2.67 Å", "from_the_defect_Å": 1.79, "in_the_perfect_film": "O at 2.07, 2.12, 2.12, 2.15 and 2.19 Å; nearest metal In at 3.09 Å", "moved_from_there_Å": 0.39, "s_electrons_gained_in_r²SCAN": 0.1, "initial-state_shift_in_r²SCAN_eV": 0.17, "of_which_the_change_from_the_perfect_film_eV": 0.03, "shift_with_the_hole_eV": {"r²SCAN": -0.37, "LAK": -0.37, "HSE06": -0.42}}, {"line": "Ga 2p of atom 41", "is": "a metal with a share of the trapped electrons", "neighbours": "O at 1.81, 1.85 and 1.93 Å; nearest metal In at 2.67 Å", "from_the_defect_Å": 1.91, "in_the_perfect_film": "O at 1.79, 1.81, 1.84 and 1.90 Å; nearest metal In at 3.11 Å", "moved_from_there_Å": 0.41, "s_electrons_gained_in_r²SCAN": 0.06, "initial-state_shift_in_r²SCAN_eV": -0.02, "of_which_the_change_from_the_perfect_film_eV": 0.2, "shift_with_the_hole_eV": {"r²SCAN": -0.57, "LAK": -0.65, "HSE06": -0.59}}], "other_atoms_within_4_Å": {"columns": "the atom (and its neighbours), its distance from the defect in Å, its initial-state shift in r²SCAN, and the change in that from the perfect film, in eV", "rows": ["In 31 (4 O, was 5 O) 2.63 -0.02 0.19", "O 118 (InGaZn) 2.77 -0.40 -0.12", "O 81 (In4) 2.87 0.38 -0.02", "O 123 (In2Ga) 2.96 0.44 0.44", "O 109 (In2Ga) 3.00 0.46 0.45", "O 89 (In3) 3.07 -0.25 0.26", "O 72 (In2Ga) 3.12 -0.26 -0.11", "In 12 (5 O, was 6 O) 3.39 0.10 0.34", "O 168 (In2Ga) 3.39 0.00 0.07", "O 99 (In4) 3.42 -0.08 -0.02", "O 82 (InGa2) 3.46 0.25 0.10", "In 30 (5 O) 3.57 -0.67 -0.02", "Ga 43 (4 O) 3.65 0.45 0.21", "O 110 (In4) 3.68 -0.13 -0.08", "O 143 (In4) 3.73 -0.03 -0.02", "In 9 (6 O) 3.86 0.13 0.03"]}, "initial-state_shifts_in_r²SCAN_of_the_cell's_98_O": {"mean_change_from_the_perfect_film_of_the_12_within_4_Å_eV": 0.02, "greatest_eV": {"here": 0.96, "at_the_same_sites_in_the_perfect_film": 0.77}, "number_over_+0.8_eV": {"here": 2, "at_the_same_sites_in_the_perfect_film": 0}}, "mean_seconds_for_one_hole_on_16_vCPUs,_with_the_last_two_starting_from_r²SCAN's_orbitals": {"the start in PBEsol": 242, "r²SCAN": 372, "LAK": 527, "HSE06": 2167}, "run_times": ["r²SCAN ground state, with core levels and field gradients, in VASP, 2 runs (170 to 171 atoms): 636 to 950 s each on 16 vCPUs (AMD EPYC).", "single points with a core hole in r²SCAN, then LAK, then HSE06, in VASP, 3 runs (170 atoms): 2,789 to 4,013 s each on 16 vCPUs (AMD EPYC, Intel Xeon).", "LAK ground state, with core levels and field gradients, in VASP (170 atoms): 996 s on 16 vCPUs (AMD EPYC).", "HSE06 ground state, with core levels and field gradients, in VASP (170 atoms): 4,054 s on 16 vCPUs (Intel Xeon)."]}